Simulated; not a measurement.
{"formula": "Y2Co15Ni2", "space_group": "R-3m", "property": "orbital make-up of the electronic states", "method": {"name": "r²SCAN, with Löwdin's projections of the states", "program": "our DFT code", "known_error": "In our tests on 61 crystals, our DFT code and VASP agreed within 0.05 eV on a centre and 1 point on a share nine times in ten, but another choice of orbitals often changes a share by 10 to 60% of itself, and typically moves a centre by 0.1 eV, or by 0.3 for an early metal's d and 0.7 for a metal's p."}, "notes": ["Our DFT code projects the states on free atoms' orbitals, made orthogonal by Löwdin's method, and our own script averages over energy, so counts and shares are approximate.", "A shell's centre is the mean energy of the middle 80% of its filled states, over all its element's atoms, and its marks are the means around their 10% and 90% points. Its count includes its share of the bonds, so a formally empty shell has one too.", "Energies are from the Fermi level, and states are counted down to −12 eV, or −17 for Y 4d. A shell may have gaps between its marks, so its centre is a mean and needn't be a level. Weight in a distant band can pull a mark far out, and the centre too.", "Densities of states are of both spins, and are converged to about 5%, except beside narrow peaks and in dips. Those at the Fermi level are averaged over about 0.1 eV, so beside a steep edge they take in its tail.", "The rest of the states lies in shells that aren't named, such as most elements' outer s, or in no orbital, as between the atoms. Most metals' empty p shells aren't projected on, so their neighbours' counts and shares take in part of that weight.", "The d shell of Y is wide enough to take in part of the neighbours' states, so its weight in the filled states and at the Fermi level can be too high.", "The remaining notes are on the crystal's structure and ground state.", "r²SCAN puts the magnetic metals Cr, Fe and Co too low in energy beside many of their compounds, so one that has been made can seem unstable, most of all where that element is among its competing phases.", "r²SCAN can give a metal moments that are too large, or that the real one lacks, and can choose the wrong order."], "structure": {"cell": {"a": 8.292, "c": 12.045}, "sites": [["Y", "6c", 0, 0, 0.3379], ["Co", "9d", 0.5, 0, 0.5], ["Co", "18f", 0.2863, 0, 0], ["Co", "18h", 0.1664, 0.8336, 0.1773], ["Ni", "6c", 0, 0, 0.0988]], "relaxed_in": "r²SCAN", "starting_structure": "a calculated one from the Alexandria database"}, "values": {"filled_shells": {"Y 4d": {"electrons_per_atom": 2.4, "centre_eV": -2.79, "lower_mark_eV": -5.4, "upper_mark_eV": -0.6}, "Co 3d": {"electrons_per_atom": 7.7, "centre_eV": -2.9, "lower_mark_eV": -4.8, "upper_mark_eV": -1.0}, "Ni 3d": {"electrons_per_atom": 8.9, "centre_eV": -2.08, "lower_mark_eV": -4.1, "upper_mark_eV": -0.6}}, "states_at_the_fermi_level_per_eV_per_atom": 0.85, "mean_states_per_eV_per_atom_in_ranges_from_the_fermi_level": {"−1.5 to 0 eV": 0.96, "−0.3 to 0 eV": 0.74, "0 to 0.3 eV": 0.93, "0 to 1.5 eV": 1.1}, "shares_at_the_fermi_level_percent": {"Co 3d": 75, "Ni 3d": 9, "Y 4d": 5, "the rest": 11}, "states_at_the_fermi_level_per_eV_per_atom_of_its_element": {"Y 4d": 0.43, "Co 3d": 0.8, "Ni 3d": 0.71}}, "ground_state": {"method": "r²SCAN", "program": "our DFT code", "energy_above_hull_meV_per_atom": 24, "magnetic_order": "ferromagnetic"}, "notes_on_the_results": {"notes": ["Within 1.5 eV of the Fermi level the density of states, per eV and atom and averaged over about 0.1 eV, is highest (1.53) at the lower end of that range. Within 1.5 eV of the Fermi level it is lowest (0.56) at the upper end of that range."]}, "run_times": {"this_property": ["Our DFT code, r²SCAN single point with density of states (19 atoms, 6×6×6 k-mesh, 11×11×11 k-mesh for the density of states, spin-polarised): 4.5 min on 16 vCPUs (Intel Xeon)."]}}